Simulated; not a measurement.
{"material": "amorphous Hf₅₀Ti₅₀ oxide", "family": "amorphous high-κ oxides", "design": {"base": "Hf", "second": "Ti", "second_percent": 50, "third": null, "third_percent": 0, "fourth": null, "fourth_percent": 0, "nitrogen": 0}, "nominal_atomic_percent": {"Hf": 16.67, "O": 66.67, "Ti": 16.67}, "method": "One cell of this glass, which learned potentials quenched from the melt and DFT then relaxed. One cell's values scatter about the glass's. Springs kept the hot anions from pairing. So fast a quench leaves more disorder than a real glass has, and the composition may really crystallise or unmix. VASP then calculated the cells in r²SCAN+rVV10 at one k-point, without spin. A cell counts as relaxed if no force is over 0.15 eV/Å. A learned potential proposes how the ions follow a strain or a field, and directions in which it slides are pinned. That can leave one cell's modulus a fifth too high. The moduli are Voigt's averages, an upper bound. Neighbours are counted within 1.32 times the cation's usual distance to its three nearest anions, and their means are over the cations. The mean bond length averages each kind of bond's median. The formation energy is from the elements' crystals and molecules, whose runs had their own cutoff and k-meshes, with no correction. The electrons' responses are plain r²SCAN's. The spectrum is of independent electrons on a finer mesh, with the empty bands raised by HSE06's shift. Tauc's line is fitted where α is 30,000 to 200,000 per cm, and no gap is given where it ends well below the cells' lowest transitions. The index is at 633 nm, from ε∞ in a finite field, with that spectrum's dispersion.", "check_against_measurements": {"summary": "Against measurements on dense films and bulk glasses of oxides and oxynitrides, this method's mean error, and its root-mean-square error in a change, were: density 1% low and 5% (45 cases); Young's modulus 18% low and 21% (29 cases); index 1% high and 3% (34 cases); dielectric constant κ 3% low and 37% (76 cases); Tauc gap 13% low and 23% (31 cases, and 1 with no value). Over amorphous materials of all sorts, they were 1% high and 2% for 50 bond lengths, and 1% high and 13% for 53 coordination numbers. No formation energy or thermal conductivity was compared.", "properties": {"density": {"bar": "met", "least_change_taken_as_resolved": "12%"}, "Young's modulus": {"bar": "missed, with an error in a change of 21% (23% among films), against a bar of 11% and 64% for predicting no change", "least_change_taken_as_resolved": "26%"}, "refractive index": {"bar": "missed, with an error in a change of 4.1% among films, against a bar of 3.5% and 19% for predicting no change", "least_change_taken_as_resolved": "7%"}, "dielectric constant κ": {"bar": "missed, with an error in a change of 37% (45% among films), against a bar of 15% and 90% for predicting no change", "least_change_taken_as_resolved": "57%"}, "Tauc gap": {"bar": "missed, with an error in a change of 23%, against a bar of 9% and 39% for predicting no change", "least_change_taken_as_resolved": "26%"}, "mean bond length": {"bar": "missed, with an error in a change of 2.7% among films, against a bar of 2% and 22% for predicting no change", "least_change_taken_as_resolved": "4%"}, "mean coordination number": {"bar": "missed, with an error in a change of 13% (15% among films), against a bar of 10% and 69% for predicting no change", "least_change_taken_as_resolved": "17%"}}}, "atoms_in_the_cell": {"Hf": 17, "O": 68, "Ti": 17}, "density_g_per_cm3": 6.988, "youngs_modulus_gpa": 135.438, "mean_coordination": 6.088, "mean_bond_length_angstrom": 2.024, "formation_energy_ev_per_atom": -3.525, "static_dielectric_constant": 27.126, "refractive_index": 2.276, "tauc_gap_ev": 4.174, "bulk_modulus_gpa": 116.887, "shear_modulus_gpa": 51.817, "electronic_dielectric_constant": 4.94, "hse06_gap_between_levels_at_gamma_ev": 4.239, "failures": [], "structure_from_the_learned_potential": {"cubic_cell_side_angstrom": 10.558, "positions_angstrom": {"Hf": [[1.069, 4.909, 0.783], [4.567, 3.166, 0.467], [6.027, 8.753, 9.309], [8.66, 5.813, 5.81], [7.872, 1.417, 4.249], [3.577, 7.967, 7.324], [0.478, 9.738, 8.462], [8.742, 9.125, 5.596], [1.624, 2.239, 8.736], [0.529, 6.626, 3.816], [4.894, 0.495, 3.232], [1.054, 6.113, 8.302], [2.873, 8.538, 2.48], [2.526, 4.266, 6.118], [5.898, 7.938, 4.421], [3.24, 10.393, 10.293], [2.459, 2.704, 3.077]], "O": [[9.82, 1.932, 3.975], [8.881, 1.205, 9.899], [3.98, 10.094, 1.602], [1.912, 9.047, 0.724], [4.994, 5.13, 0.135], [1.468, 2.924, 4.899], [7.862, 5.207, 0.778], [1.557, 8.094, 7.961], [7.334, 5.498, 7.55], [6.705, 1.888, 7.966], [2.963, 4.19, 1.535], [0.868, 5.255, 5.317], [3.707, 4.184, 4.127], [5.216, 0.115, 9.725], [10.311, 5.596, 9.915], [9.929, 7.582, 5.118], [3.305, 1.125, 4.342], [5.362, 6.355, 3.239], [2.946, 2.433, 7.051], [9.023, 10.123, 3.849], [8.668, 3.71, 8.77], [6.749, 5.116, 5.162], [3.054, 9.304, 5.943], [10.459, 1.646, 7.755], [9.396, 5.351, 3.927], [7.362, 10.064, 8.39], [0.977, 0.202, 5.204], [2.327, 5.842, 9.93], [1.313, 4.12, 7.855], [4.675, 3.361, 8.981], [3.135, 1.87, 10.18], [7.691, 7.191, 9.674], [4.773, 4.136, 6.442], [6.687, 9.912, 5.113], [9.69, 6.168, 7.576], [2.262, 0.224, 8.019], [0.589, 6.692, 1.736], [6.97, 8.318, 2.726], [5.663, 4.026, 2.277], [2.617, 6.722, 3.73], [4.147, 1.988, 2.138], [0.963, 8.866, 3.179], [9.091, 2.678, 1.434], [9.626, 9.461, 7.223], [0.934, 0.551, 10.006], [9.85, 10.299, 1.508], [5.646, 7.629, 0.451], [6.905, 0.569, 2.648], [8.89, 7.917, 1.472], [4.794, 6.961, 5.839], [0.709, 3.057, 10.496], [6.536, 2.426, 0.35], [5.464, 8.997, 7.335], [5.036, 6.64, 8.43], [4.695, 0.804, 6.725], [3.419, 6.922, 1.43], [5.87, 2.077, 4.615], [8.166, 0.978, 6.207], [9.153, 3.654, 6.022], [3.826, 8.557, 9.364], [1.183, 1.288, 2.305], [7.49, 7.537, 5.724], [2.746, 6.077, 7.067], [7.659, 3.328, 3.457], [7.269, 9.837, 0.328], [10.313, 8.507, 9.862], [4.399, 9.113, 3.782], [0.794, 4.131, 2.744]], "Ti": [[5.67, 5.72, 6.889], [4.146, 6.553, 10.252], [3.836, 5.622, 2.785], [2.715, 0.453, 6.056], [6.351, 0.075, 6.888], [8.005, 9.663, 1.957], [4.909, 2.576, 7.481], [10.272, 1.498, 0.607], [0.105, 8.507, 1.009], [10.374, 3.694, 4.373], [5.868, 3.87, 4.122], [7.351, 6.989, 0.917], [7.112, 0.924, 9.731], [8.63, 5.511, 9.056], [8.882, 2.439, 7.44], [0.303, 0.198, 3.57], [7.528, 3.548, 1.56]]}}, "structure_relaxed_by_dft": {"cubic_cell_side_angstrom": 10.546, "positions_angstrom": {"Hf": [[1.066, 4.894, 0.784], [4.566, 3.171, 0.459], [6.038, 8.724, 9.292], [8.664, 5.821, 5.814], [7.852, 1.429, 4.244], [3.565, 7.962, 7.314], [0.463, 9.732, 8.455], [8.721, 9.137, 5.598], [1.634, 2.236, 8.725], [0.518, 6.661, 3.821], [4.883, 0.5, 3.222], [1.056, 6.11, 8.305], [2.859, 8.55, 2.467], [2.524, 4.264, 6.111], [5.889, 7.929, 4.415], [3.228, 10.373, 10.27], [2.465, 2.707, 3.076]], "O": [[9.805, 1.926, 3.956], [8.875, 1.184, 9.874], [3.952, 10.107, 1.6], [1.911, 9.019, 0.701], [5.01, 5.132, 0.108], [1.455, 2.921, 4.903], [7.863, 5.199, 0.785], [1.551, 8.089, 7.954], [7.329, 5.51, 7.561], [6.7, 1.885, 7.942], [2.971, 4.198, 1.539], [0.874, 5.266, 5.307], [3.68, 4.174, 4.126], [5.215, 0.112, 9.718], [10.3, 5.582, 9.914], [9.908, 7.586, 5.135], [3.303, 1.134, 4.337], [5.374, 6.273, 3.291], [2.946, 2.422, 7.025], [8.986, 10.111, 3.83], [8.671, 3.698, 8.749], [6.769, 5.103, 5.183], [3.059, 9.302, 5.927], [10.459, 1.619, 7.746], [9.401, 5.359, 3.93], [7.348, 10.055, 8.38], [0.96, 0.187, 5.198], [2.33, 5.836, 9.936], [1.328, 4.114, 7.855], [4.675, 3.351, 8.956], [3.134, 1.87, 10.174], [7.686, 7.186, 9.67], [4.752, 4.145, 6.432], [6.659, 9.9, 5.092], [9.686, 6.151, 7.581], [2.267, 0.22, 8.011], [0.602, 6.676, 1.739], [6.936, 8.289, 2.701], [5.676, 4.002, 2.235], [2.607, 6.74, 3.735], [4.151, 1.997, 2.131], [0.937, 8.853, 3.16], [9.076, 2.647, 1.436], [9.59, 9.41, 7.244], [0.953, 0.548, 9.996], [9.833, 10.283, 1.497], [5.639, 7.635, 0.461], [6.89, 0.576, 2.644], [8.882, 7.894, 1.498], [4.795, 6.954, 5.84], [0.707, 3.048, 10.471], [6.532, 2.429, 0.325], [5.459, 8.98, 7.322], [5.042, 6.65, 8.432], [4.685, 0.795, 6.718], [3.444, 6.929, 1.45], [5.864, 2.107, 4.611], [8.172, 0.948, 6.186], [9.144, 3.649, 6.019], [3.826, 8.537, 9.354], [1.196, 1.265, 2.309], [7.479, 7.538, 5.706], [2.755, 6.071, 7.071], [7.664, 3.351, 3.453], [7.273, 9.821, 0.326], [10.283, 8.489, 9.85], [4.398, 9.096, 3.758], [0.788, 4.083, 2.723]], "Ti": [[5.657, 5.717, 6.904], [4.136, 6.553, 10.241], [3.804, 5.634, 2.809], [2.692, 0.458, 6.037], [6.335, 0.065, 6.874], [7.987, 9.647, 1.968], [4.904, 2.573, 7.447], [10.251, 1.494, 0.59], [0.095, 8.49, 1.009], [10.363, 3.698, 4.36], [5.889, 3.904, 4.094], [7.336, 6.981, 0.928], [7.089, 0.911, 9.716], [8.619, 5.503, 9.054], [8.881, 2.424, 7.431], [0.277, 0.216, 3.556], [7.514, 3.543, 1.555]]}}, "run_times": ["melt and quench on the learned potential PET-MAD-S 1.6, 6 runs (102 atoms): 5,687 to 14,822 s each on 4 vCPUs (Intel Xeon).", "r²SCAN+rVV10 relaxation in VASP, 6 runs (102 atoms): 399 to 1,999 s each on 16 vCPUs (AMD EPYC, Intel Xeon).", "r²SCAN response to a field in VASP, 4 runs (102 atoms): 1,159 to 2,016 s each on 16 vCPUs (AMD EPYC, Intel Xeon).", "r²SCAN+rVV10 force constants in VASP, 4 runs (102 atoms): 757 to 1,000 s each on 16 vCPUs (AMD EPYC, Intel Xeon).", "r²SCAN+rVV10 elastic constants in VASP, 6 runs (102 atoms): 985 to 2,666 s each on 16 vCPUs (AMD EPYC, Intel Xeon).", "HSE06 levels in VASP, 4 runs (102 atoms): 201 to 255 s each on 16 vCPUs (AMD EPYC, Intel Xeon).", "r²SCAN optical spectrum in VASP, 4 runs (102 atoms): 689 to 934 s each on 16 vCPUs (AMD EPYC, Intel Xeon)."]}